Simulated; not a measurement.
{"step": "CNH* → CN* + H*", "face": "CsCl-type RuSi(110)", "about": "Part of a network of reactions for the thermal atomic layer deposition of RuSi on itself. The slab was cut from the crystal at rev-vdW-DF2's lattice (a = 2.931 Å), and is 6.3 Å thick, with its lowest 50% of atoms held and Ru and Si outermost. In rev-vdW-DF2 it had the lowest surface energy of 8 endings of 5 low-index faces that aren't polar, each in its smallest cell, at chemical potentials midway between those of the film's equilibria with its two neighbouring solids. In rev-vdW-DF2's tests of this slab with Cl, CO and an adatom, a finer k-mesh than the energies' moved an energy of adsorption by up to 0.03 eV (1.5%), a wider cell (where the site was the same) by 0.02 eV (1.1%), and more held layers by 0.04 eV (2.2%), where the percentages are of those energies' mean size. The film is taken to be this form of the crystal, though it may grow in another, or be amorphous.", "method": "Plane-wave PAW DFT in our DFT code. rev-vdW-DF2 made the structures and vibrations, from starts that learned potentials proposed, and r²SCAN+rVV10, optB88-vdW and RPBE are single points on those structures. optB88-vdW is close kin to rev-vdW-DF2, so their agreement shows little, and RPBE has no dispersion, so it binds large fragments too weakly. A star marks what is adsorbed. Each fragment is alone in its cell on a clean face, where a film that grows is crowded and rough. Energies are electronic, with no zero-point energy unless they say so. The slab is Ru32Si32, with its lowest 32 atoms held, in a cell of 0.97 nm² by 22.5 Å, with a dipole correction. Its k-mesh is 2×2 shifted for structures and 3×3 for energies, which are extrapolated from a Gaussian smearing of 0.2 eV. Each energy had a search for lower electronic states. rev-vdW-DF2's also tested for a magnet, and the other methods have spin only where it found one. Wavenumbers are with the slab held still, so by the reduced mass the stretch of a bond to one of its atoms is too low, by up to about half where that atom is much the lighter. Reactants and products are each at their lowest found, and apart, from runs that aren't among those timed here. Atoms count as bonded within 1.22 times the sum of their covalent radii plus 0.1 Å, and hollows of different stacking aren't told apart.", "search": "The learned potential PET-MAD began 18 scans and 40 guesses with the bonds half made, and refined the lowest, which it also tried at 24 other places. Another learned potential climbed from 32 copies of the lowest tops. DFT tried 3 of the lowest paths, and a lower one may exist. Moves between sites and conformers are taken to be faster than the step. One calculator jumped between all these structures, which is the likely cause of any warning on its trajectory's energy.", "known_errors": ["Against 15 barriers of small molecules on Ru, Rh, Ir and NiAl, derived from measurements (three are those of functionals that match molecular beams, one of them RPBE), the mean absolute error was 0.41 eV (46% of the mean size) in rev-vdW-DF2, 0.50 (55%) in r²SCAN+rVV10, 0.35 (39%) in optB88-vdW and 0.16 (18%) in RPBE. On average rev-vdW-DF2 put the 7 from the gas 0.56 eV (77%) too low, the 5 splittings on the surface 0.29 eV (31%) too low and the 3 recombinations 0.28 eV (22%) too high. In rev-vdW-DF2, 29 differences between them of over 0.2 eV (0.87 on average) were 58% off, and 86% had the right sign. So rev-vdW-DF2 missed our pass mark (0.2 eV and 25%, with differences under 50% off and 85% right in sign). RPBE met it. Trends between faces are barely tested. No measured case had a halogen, a precursor or a large ligand, or was on Mo or a silicide.", "A random 162 steps were searched again on PET-MAD alone, about three times as hard and from another seed. In rev-vdW-DF2 its top was over 0.1 eV lower (about 14% of a typical barrier) in 24, and that much higher in 11. Only 10 of the lower ones were converged saddles that lead to the products, and those were at most 0.5 eV lower.", "As a test of the program alone, VASP made r²SCAN+rVV10 single points on the same structures for 1099 steps of smaller fragments without spin. Its barriers differed from our DFT code's by a mean 0.004 eV (0.6% of their mean size), and by at most 0.03."], "outcome": "The top is a saddle that was converged on DFT's forces, with a negative curvature along its mode. DFT relaxations from its two sides gave the structures before and after it. Those could stop at 0.05 eV/Å, so either may be a shelf and no true minimum.", "top_above_the_reactants_eV": {"rev-vdW-DF2": 1.24, "r²SCAN+rVV10": 1.35, "optB88-vdW": 1.24, "RPBE": 1.4, "range": "0.16 eV, 12% of their mean size (0.11 eV without RPBE)"}, "reaction_energy_eV": {"rev-vdW-DF2": 0.45, "r²SCAN+rVV10": 0.44, "optB88-vdW": 0.45, "RPBE": 0.61, "range": "0.17 eV, 35% of their mean size (0.01 eV without RPBE)", "signs": "agree"}, "rates": {"about": "By transition-state theory, at kT/h over the highest in free energy of the top and the two sides, with no tunnelling, diffusion or count of equivalent paths. Where two fragments meet, a constant is per site, and is to be multiplied by both coverages. The adsorbate's atoms vibrate harmonically on a rigid slab, with imaginary modes and those under 50 cm⁻¹ raised to that, which understates the entropy of what is loosely bound.", "°C": [200, 300, 400], "forward": {"rev-vdW-DF2_zero_point_change_to_the_top_eV": -0.17, "rev-vdW-DF2_prefactor_over_the_top_at_300_°C_per_s": "1.6e+12", "log10_rate_constant_per_s": {"rev-vdW-DF2": [0.8, 2.8, 4.2], "r²SCAN+rVV10": [-0.4, 1.8, 3.4], "optB88-vdW": [0.8, 2.8, 4.2], "RPBE": [-0.9, 1.4, 3.0], "range": [1.7, 1.4, 1.2], "range_without_RPBE": [1.2, 1.0, 0.8]}}, "backward": {"rev-vdW-DF2_zero_point_change_to_the_top_eV": -0.06, "rev-vdW-DF2_prefactor_over_the_top_at_300_°C_per_s": "4.5e+12", "log10_rate_constant_per_s": {"rev-vdW-DF2": [4.9, 6.2, 7.2], "r²SCAN+rVV10": [3.5, 5.1, 6.2], "optB88-vdW": [4.8, 6.2, 7.2], "RPBE": [4.9, 6.3, 7.2], "range": [1.4, 1.2, 1.0], "range_without_RPBE": [1.4, 1.1, 1.0]}}}, "in_rev-vdW-DF2": {"apart": {"CNH*": "C to 1 Ru", "CN*": "C to 2 Ru; N to 1 Ru", "H*": "H to 1 Ru"}, "along_the_path": {"before": {"eV_against_the_top_on_the_structures_mesh": -1.24, "parting_N2–H3_Å": 1.01, "bonded": "C to 1 Ru"}, "top": {"eV_against_the_top_on_the_structures_mesh": 0.0, "parting_N2–H3_Å": 1.53, "bonded": "C to 1 Ru; H to 1 Ru"}, "after": {"eV_against_the_top_on_the_structures_mesh": -0.61, "parting_N2–H3_Å": 3.98, "bonded": "C to 1 Ru; H to 1 Ru"}}, "at_the_top": {"bonds_to_the_slab_Å": {"C1–Ru(s)": [1.98], "H3–Ru(s)": [1.77]}, "own_bonds_Å": {"C1–N2": 1.19}, "bader_charge_e": -0.41, "bader_charges_e": {"C1": 0.66, "N2": -1.17, "H3": 0.11}, "work_function_eV": {"clean": 5.14, "with_it": 5.71}, "d_band_centre_of_the_bonded_atoms_when_clean_eV": -1.33, "largest_move_of_a_slab_atom_Å": 0.16, "wavenumbers_cm-1": "917i 81 156 296 391 421 428 1072 1925", "structure_Å": "C1 0.00 0.00 1.87; N2 -0.53 -0.75 2.62; H3 -1.21 -1.70 1.64; Ru(s) 0.40 0.57 0.01; Ru(s) -1.30 -1.84 -0.12"}}, "run_times": ["a search for a fragment's poses with the learned potential PET-MAD (67 atoms): 124 s on 16 vCPUs (AMD EPYC).", "a search for a step's saddles with the learned potential PET-MAD (67 atoms): 358 s on 16 vCPUs (AMD EPYC).", "rev-vdW-DF2 search for a saddle and its ends in our DFT code, with the learned potential PET-MAD choosing the steps, 2 runs (67 atoms): 406 to 912 s each on 16 vCPUs (AMD EPYC, Intel Xeon).", "rev-vdW-DF2 relaxation of a slab in our DFT code (64 atoms): 22 s on 16 vCPUs (AMD EPYC).", "rev-vdW-DF2 single point on a slab in our DFT code, with a search for lower electronic states, 3 runs (64 to 67 atoms): 13 to 225 s each on 16 vCPUs (AMD EPYC, Intel Xeon).", "r²SCAN+rVV10 single point on a slab in our DFT code, with a search for lower electronic states, 2 runs (64 to 67 atoms): 57 to 121 s each on 16 vCPUs (AMD EPYC, Intel Xeon).", "optB88-vdW single point on a slab in our DFT code, with a search for lower electronic states, 2 runs (64 to 67 atoms): 25 to 38 s each on 16 vCPUs (AMD EPYC).", "RPBE single point on a slab in our DFT code, with a search for lower electronic states, 2 runs (64 to 67 atoms): 15 to 37 s each on 16 vCPUs (AMD EPYC).", "searches for saddles and their ends with a learned potential, and not DFT (67 atoms): 5 s on one shared H100.", "rev-vdW-DF2 force constants of an adsorbate by finite differences in our DFT code (67 atoms): 194 s on 16 vCPUs (AMD EPYC)."]}